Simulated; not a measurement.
{"formula": "Cu3ZnGa", "space_group": "Cmcm", "property": "optical response and colour of a metal", "method": {"name": "r²SCAN", "program": "dft", "known_error": "In our tests on 21 metals, its reflectance near 633 nm missed the measured one by 4 percentage points in the median, but by 19 to 28 in copper, TiN and AuAl₂, and in an earlier test by 38 in VN."}, "notes": ["The spectrum is that of independent particles, without local fields or spin–orbit coupling. The free electrons' damping isn't calculated, but taken as 0.1 eV. The transitions between bands are smeared by 0.1 eV, and their lifetimes, which would smooth peaks and dips, are left out.", "A reflectance is a flat surface's at normal incidence, and the colour is that of its mirror reflection in daylight. They and ε are means over polarisations. The film is free-standing and has that mean ε, and the sunlight is AM1.5G. The sphere is far smaller than the wavelength, and a value for a range is a mean over photon energy. The dip is the lowest clear local minimum from 390 to 750 nm, and its place is only rough.", "r²SCAN puts the filled d bands of Cu too high, so any transitions from them begin too low, in a true metal by some tenths of an eV.", "The lowest plasmon is taken as the first energy at which ε₁ rises through zero with an ε₂ under 2, or under 5 if that zero is sharp. The strongest peak of energy loss can lie far higher. Over 8 eV ε₁ often grazes zero, so the plasmon can be many eV wide, and another zero could have counted. Its energy hasn't been tested against measurement."], "structure": {"cell": {"a": 4.13, "b": 11.727, "c": 5.331}, "sites": [["Cu", "4c", 0, 0.001, 0.25], ["Cu", "8f", 0, 0.1845, 0.5019], ["Zn", "4c", 0, 0.3775, 0.25], ["Ga", "4c", 0, 0.6223, 0.25]], "relaxed_in": "r²SCAN", "starting_structure": "a calculated one from the Alexandria database"}, "values": {"unscreened_plasma_energy_of_free_electrons_eV": 8.2, "least_unscreened_plasma_energy_over_polarisations_eV": 7.48, "polarisation_of_plasmon_and_onset": "along a", "lowest_plasmon_eV": 13.97, "interband_onset_eV": null, "reflectance_percent": {"450 nm": 53, "550 nm": 65, "633 nm": 80, "650 nm": 81}, "permittivity_at_633_nm": {"ε1": -15, "ε2": 7.3}, "dip_in_reflectance": {"wavelength_nm": 430, "reflectance_percent": 52}, "interband_ε2": {"0.5 eV": 57, "0.75 eV": 31, "1 eV": 23, "1.25 eV": 14, "1.5 eV": 10, "2 eV": 6.3, "3 eV": 12, "5 eV": 6.3}, "plasmonic_quality_−ε1/ε2_at_633_nm": 2.1, "colour_CIELAB": {"L*": 85, "a*": 7, "b*": 13, "C*": 15}, "sunlight_absorbed_by_an_opaque_piece_percent": 22, "daylight_through_a_10_nm_film_percent": 43, "width_of_hyperbolic_range_eV": 0.0, "absorption_of_a_small_sphere_in_water_um2_per_um3": {"400 to 700 nm": 22, "700 to 1350 nm": 1.9}, "mean_interband_ε2_from_800_to_2500_nm": 23}, "ground_state": {"method": "r²SCAN", "program": "dft", "energy_above_hull_meV_per_atom": 55, "magnetic_order": "none"}, "notes_on_the_results": {"notes": ["The free electrons' plasma energy is 8.20 eV (8.6 along a, 7.5 along b and 8.5 along c). The plasmon is given for light polarised along a, where the crystal conducts best. With the transitions between bands, the lowest plasmon lies at 13.97 eV, where that polarisation's ε₁ rises through zero and ε₂, with the free electrons' part, is 1.0.", "Up to 8 eV, the mean ε₂ of the transitions between bands has a local peak of 12 at 3.2 eV. For light polarised along a, the ε₂ of the transitions between bands is already over 1 at 0.3 eV, the lowest energy that is looked at, so no onset is given. A clear window, in which it stays under 1 just above the plasmon, is looked for only where the plasmon lies under 5 eV.", "At 633 nm, by axis, ε is −14 + 7.1i along a, −11 + 8.8i along b and −22 + 6.2i along c. Depending on the polarisation, it reflects 80% along a, 71% along b and 89% along c, a contrast of 18 points.", "The absorption of a small sphere of it in water has no strong, clear peak between 0.5 and 5 eV, but rises to 84 μm² per μm³ by 5 eV. The sphere's plasmon needs ε₁ near −3.5 and a small ε₂."]}, "run_times": {"this_property": ["r²SCAN single point with independent-particle optics (10 atoms, 480 k-points, 240-point k-mesh for the optics, 126 bands, k·p interpolation between the k-points): 53 s on 4 vCPUs (AMD EPYC)."]}}